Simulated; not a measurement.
{"formula": "C9H12ClN3O4", "space_group": "P-1", "property": "Bader charges", "method": {"name": "r²SCAN+rVV10, with Bader's analysis of the density", "program": "our DFT code", "known_error": "In our tests on over 100 crystals, our DFT code's and VASP's mean charges of an element differed by 0.01 e in the median, and by about 0.3 e at most, in perchlorates, where our DFT code's match a calculation with all the electrons."}, "notes": ["Sites are numbered by element in the order of the structure's list, and are given only where an element's atoms differ by 0.05 e or more.", "A Bader charge is not an oxidation state: in a salt it's usually smaller, and in an alloy it also counts how the atoms share the space.", "Our own script averages the atoms' charges, and gives any maximum of the density on a bond between two like atoms of a non-metal or metalloid to those atoms.", "The remaining notes are on the crystal's structure and ground state.", "In a crystal of molecules, the gap in r²SCAN+rVV10 was typically 35 to 45% narrower than by G₀W₀ in our tests."], "values": {"mean_charges_e": {"C": 0.34, "H": 0.27, "O": -0.87, "N": -0.72, "Cl": -0.75}, "charges_of_unlike_sites_e": {"C1": 0.0, "C2": 0.0, "C3": 1.5, "C4": 0.36, "C5": 0.27, "C6": 0.01, "C7": 0.01, "C8": 0.64, "C9": 0.3, "H1": 0.14, "H2": 0.09, "H3": 0.07, "H4": 0.48, "H5": 0.48, "H6": 0.49, "H7": 0.13, "H8": 0.07, "H9": 0.12, "H10": 0.49, "H11": 0.65, "H12": 0.09, "O1": -1.24, "O2": -0.5, "O3": -1.21, "O4": -0.55, "N1": -1.31, "N2": -1.15, "N3": 0.31}, "mean_basin_volumes_Å3": {"C": 8.7, "H": 4.2, "O": 16.1, "N": 11.0, "Cl": 33.2}}, "structure": {"cell": {"a": 5.803, "b": 7.883, "c": 11.76, "alpha": 105.04, "beta": 93.02, "gamma": 90.27}, "sites": [["C", "2i", 0.0343, 0.2856, 0.3786], ["C", "2i", 0.0374, 0.2543, 0.6123], ["C", "2i", 0.0552, 0.2373, 0.7353], ["C", "2i", 0.094, 0.9063, 0.1201], ["C", "2i", 0.1451, 0.7998, 0.5824], ["C", "2i", 0.1454, 0.8153, 0.4675], ["C", "2i", 0.2177, 0.3525, 0.4555], ["C", "2i", 0.2229, 0.3378, 0.5722], ["C", "2i", 0.2945, 0.8421, 0.0434], ["H", "2i", 0.0309, 0.2981, 0.2891], ["H", "2i", 0.07, 0.1436, 0.9265], ["H", "2i", 0.0971, 0.0499, 0.1403], ["H", "2i", 0.1123, 0.6325, 0.9265], ["H", "2i", 0.2449, 0.9084, 0.2862], ["H", "2i", 0.2625, 0.5716, 0.0338], ["H", "2i", 0.2901, 0.8834, 0.4442], ["H", "2i", 0.3062, 0.9173, 0.9782], ["H", "2i", 0.3591, 0.4186, 0.4269], ["H", "2i", 0.4042, 0.6197, 0.9244], ["H", "2i", 0.3786, 0.3814, 0.7208], ["H", "2i", 0.4575, 0.857, 0.0958], ["O", "2i", 0.2251, 0.3036, 0.8027], ["O", "2i", 0.3342, 0.8621, 0.7659], ["O", "2i", 0.4053, 0.4041, 0.642], ["O", "2i", 0.472, 0.9737, 0.6329], ["N", "2i", 0.1087, 0.8556, 0.2304], ["N", "2i", 0.2661, 0.6545, 0.9776], ["N", "2i", 0.3281, 0.8821, 0.6656], ["Cl", "2i", 0.2488, 0.3887, 0.1343]], "relaxed_in": "r²SCAN+rVV10", "starting_structure": "a measured one from the Crystallography Open Database"}, "ground_state": {"method": "r²SCAN+rVV10", "program": "our DFT code", "energy_above_hull_meV_per_atom": 275, "magnetic_order": "none"}, "run_times": {"this_property": ["Our DFT code, r²SCAN+rVV10 single point with Bader charges (58 atoms, 90 k-points): 35 s on 16 vCPUs (Intel Xeon)."]}}